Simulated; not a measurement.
{"formula": "Y6PtO12", "space_group": "R-3", "property": "lattice thermal conductivity", "of": {"temperature_K": 300}, "method": {"name": "the phonons' Boltzmann equation with three-phonon, four-phonon and isotope scattering but none by electrons or spins, and wave-like tunnelling between branches, on forces from r²SCAN", "program": "The DFT code, phono3py 4.13 and FourPhonon 1.3, with our own scripts for the force constants", "known_error": "In our test on six metals, against the lattice's part in published calculations that have the electrons' scattering, three came within 15% and three were about 2 to 4 times too high, and four carbides and nitrides that we checked for their high values were 4 to 9 times too high."}, "notes": ["The crystal is taken as perfectly ordered, and any mixing of its elements on one kind of site, as in a solid solution, would usually lower the conductivity, and greatly if their masses differ widely.", "The conductivity is a mean over directions, for the perfect lattice as it is at 0 K, whether or not that survives to this temperature.", "The force constants were fitted to the forces in 74 randomly displaced supercells, without the long-range forces of Born charges, which need a gap.", "In r²SCAN the crystal has no gap, or one of under 0.1 eV. Heat that electrons carry, which is most of a good metal's, is left out, and so is their scattering of phonons. In our test, InAs, InSb and black phosphorus, whose calculated gaps are under 0.1 eV, came within 13% of their measured conductivities. Cu, TiC and θ-TaN came within 15% of the lattice's part in published calculations that have that scattering, but W was 4 times as high. Al was about 2 to 3.5 times as high as published even without it. TiN, HfN, TaC and NbC, which were checked for their high values, were 4 to 9 times as high as published lattice parts.", "The strongest bonds set the cubic forces' share, which says little of a loosely held atom.", "The carriers' medians are weighted by the heat that each mode carries, and that of the free path needn't be the product of the other two. These medians follow whichever modes still carry the heat, so more scattering can raise them.", "Branches are counted from the lowest at each wavevector.", "The phonons' mesh has 375 wavevectors, and a listed mode's share of the heat is that of all its equivalent wavevectors together. The modes nearest Γ also stand for the longer waves that the mesh misses, so their shares, and those of the lowest frequencies, depend on the mesh.", "Tunnelling between branches is in the conductivity, and is left out of the shares of the heat and of the medians.", "An element's sites are numbered in the order in which the structure lists them.", "The heat capacity and the diffusivity too are the vibrations' alone.", "The supercells' electrons are smeared by 0.2 eV, which weakens any anomaly that comes from the Fermi surface.", "Wavevectors q are in the reciprocal axes of the conventional cell.", "The values leave out spin–orbit coupling.", "The remaining notes are on the crystal's structure and ground state.", "The ground state's two gaps alone don't show whether spin–orbit coupling has inverted the bands.", "Without a U, r²SCAN can turn an insulating oxide or halide with moments into a metal.", "The magnetic orders were compared without spin–orbit coupling, which is strong on Pt, and can change which is lowest.", "r²SCAN can give a metal moments that are too large, or that the real one lacks, and can choose the wrong order."], "caution": "The crystal's structure or ground state is in some doubt; see the notes after the results.", "values": {"conductivity_W_per_m_K": 4.1, "conductivity_by_axis_W_per_m_K": {"a": 3.9, "b": 3.9, "c": 4.6}, "isotopically_pure_conductivity_W_per_m_K": 4.2, "conductivity_in_100_nm_grains_W_per_m_K": 3.0, "conductivity_by_axis_within_one_100_nm_grain_W_per_m_K": {"a": 2.9, "b": 2.9, "c": 3.3}, "frequency_below_which_heat_is_carried_in_100_nm_grains_cm-1": {"50%": 73, "90%": 223}, "percent_of_heat_by_the_lowest_three_branches_in_100_nm_grains": 74, "lattice_thermal_diffusivity_mm2_per_s": 1.7, "isochoric_heat_capacity_MJ_per_m3_K": 2.46, "heat_carriers": {"median_free_path_nm": 34, "median_speed_km_per_s": 3.2, "median_lifetime_ps": 9.6, "percent_of_heat_capacity_that_carries_half_the_heat": 0.65}, "frequency_below_which_heat_is_carried_cm-1": {"50%": 64, "90%": 153}, "percent_of_heat_by_frequency_cm-1": {"0 to 50": 37, "50 to 100": 44, "100 to 150": 8, "150 to 200": 3, "200 to 250": 1, "250 to 300": 1, "300 to 350": 1, "over 350": 5}, "percent_of_heat_by_branch": {"1": 21, "2": 38, "3": 23, "4": 2, "5": 1, "6": 1, "7 to 57": 14}, "modes_that_carry_the_most_heat": [{"branch": 2, "at": "q = (1/5, 0, 0)", "equivalent_wavevectors": 6, "frequency_cm-1": 27, "speed_km_per_s": 3.4, "lifetime_ps": 63, "percent_of_heat": 9.2}, {"branch": 3, "at": "q = (1/5, 0, 0)", "equivalent_wavevectors": 6, "frequency_cm-1": 49, "speed_km_per_s": 6.0, "lifetime_ps": 11, "percent_of_heat": 5.0}, {"branch": 3, "at": "q = (0, 1/5, 1/5)", "equivalent_wavevectors": 6, "frequency_cm-1": 66, "speed_km_per_s": 5.8, "lifetime_ps": 11, "percent_of_heat": 4.0}, {"branch": 3, "at": "q = (0, 0, 1/5)", "equivalent_wavevectors": 2, "frequency_cm-1": 46, "speed_km_per_s": 6.2, "lifetime_ps": 22, "percent_of_heat": 3.6}, {"branch": 3, "at": "q = (1/5, 0, 1/5)", "equivalent_wavevectors": 6, "frequency_cm-1": 65, "speed_km_per_s": 5.6, "lifetime_ps": 8.0, "percent_of_heat": 2.8}, {"branch": 2, "at": "q = (1/5, 0, 1/5)", "equivalent_wavevectors": 6, "frequency_cm-1": 37, "speed_km_per_s": 3.4, "lifetime_ps": 20, "percent_of_heat": 2.5}, {"branch": 1, "at": "q = (0, 0, 1/5)", "equivalent_wavevectors": 2, "frequency_cm-1": 24, "speed_km_per_s": 3.4, "lifetime_ps": 49, "percent_of_heat": 2.4}, {"branch": 2, "at": "q = (0, 0, 1/5)", "equivalent_wavevectors": 2, "frequency_cm-1": 24, "speed_km_per_s": 3.4, "lifetime_ps": 49, "percent_of_heat": 2.4}], "heat_capacity_weighted_anharmonic_linewidth_percent_of_frequency": 2.5, "cubic_forces_at_classical_thermal_displacements_percent_of_harmonic": 16, "four_phonon_percent_of_heat_carrying_phonons_scattering": 7, "tunnelling_percent_of_conductivity": 12}, "structure": {"cell": {"a": 9.763, "c": 9.33}, "sites": [["Y", "18f", 0.0432, 0.2549, 0.6449], ["Pt", "3a", 0, 0, 0], ["O", "18f", 0.033, 0.2241, 0.4012], ["O", "18f", 0.0429, 0.1896, 0.8896]], "relaxed_in": "r²SCAN", "starting_structure": "a calculated one from the Alexandria database"}, "ground_state": {"method": "r²SCAN", "program": "dft", "energy_above_hull_meV_per_atom": 49, "magnetic_order": "ferromagnetic", "kind_of_order_is_decided_in_this_method": false}, "notes_on_the_results": {"notes": ["The forces are those of the ferromagnetic state that was calculated, at 0 K. Its spins then have less symmetry than the crystal, so the fit averages the force constants over their domains, and misses the harmonic forces by 2.2%. Heat that the spins carry is left out, and so is their scattering of phonons. That scattering would lower the lattice's part, above all where the spins are disordered.", "The conductivity would be 7% higher without four-phonon scattering, and unchanged in the relaxation-time approximation.", "Our own correction for the longest sound waves, which phono3py's mesh samples poorly, gives 15% of the conductivity.", "The grains' walls are taken to scatter every phonon. The conductivity in grains includes 0.49 W/(m K) of tunnelling, which was calculated again with the walls' scattering added to the modes' widths. The values by axis within one grain include tunnelling.", "Tunnelling isn't calculated again for the mean values without four-phonon scattering and with one isotope of each element, but is held at 0.49 W/(m K).", "By the fitted force constants, the lowest optical mode at Γ is 116 cm⁻¹, with 88% of its kinetic energy on Y and 12% on O; and the lowest mode of the waves that double the cell, at q = (0, 1/2, 1), is 77 cm⁻¹, with 77% of its kinetic energy on Y and 23% on O (13% on O2 and 10% on O1). A mode can be low because its atoms are heavy, so these shares needn't show which atom is held most loosely.", "A separate calculation of its harmonic spectrum, by frozen waves, found no imaginary mode at its own wavevectors.", "The remaining notes are on the crystal's structure and ground state.", "The magnetic order is undecided, since the lowest states are too close to rank with confidence.", "A distortion to a lower symmetry strains the crystal by up to 0.4% and shifts atoms by up to 0.03 Å, which is averaged out in the structure that is given.", "By the formula's charges, its Pt has four 5d electrons, and in an octahedron spin–orbit coupling usually leaves such an ion with no moment (J = 0). So the real crystal may well have no moments on Pt, and no order of them. In our tests K₂OsBr₆ and Ba₂YIrO₆ kept their moments even with the coupling, though both are really non-magnetic (Warzanowski et al., doi:10.1103/PhysRevB.108.125120, 2023; and Hammerath et al., arXiv:1707.06027, 2017).", "Spin–orbit coupling takes the ground state's largest spin moment from 0.61 to 0.38 μB."]}, "run_times": {"this_property": ["Drawing of randomly displaced supercells: 2 s on 4 vCPUs (AMD EPYC).", "r²SCAN single point, 78 runs (spin-polarised): from 29 s (57 atoms, 3×3×3 k-mesh) to 3.4 min (95 atoms, 36 k-points) on 16 vCPUs (AMD EPYC), summing to 1.8 h.", "phono3py and FourPhonon, phonon Boltzmann transport with three-phonon scattering and randomly sampled four-phonon processes, after a fit of force constants to given forces (19 atoms, 375 three-phonon q-points): 3.4 min on 16 vCPUs (AMD EPYC).", "Together these used 30 vCPU-hours."]}}